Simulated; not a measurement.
{"formula": "Ni2GaAl", "space_group": "Fm-3m", "property": "Bader charges", "method": {"name": "r²SCAN, with Bader's analysis of the density", "program": "our DFT code", "known_error": "In our tests on over 100 crystals, our DFT code's and VASP's mean charges of an element differed by 0.01 e in the median, and by about 0.3 e at most, in perchlorates, where our DFT code's match a calculation with all the electrons."}, "notes": ["A Bader charge is not an oxidation state: in a salt it's usually smaller, and in an alloy it also counts how the atoms share the space.", "Our own script averages the atoms' charges, and gives any maximum of the density on a bond between two like atoms of a non-metal or metalloid to those atoms.", "Electrons between the atoms, as in an electride, count as an atom's unless the density has a maximum there."], "values": {"mean_charges_e": {"Ni": -1.03, "Ga": 0.19, "Al": 1.88}, "mean_basin_volumes_Å3": {"Ni": 14.6, "Ga": 12.2, "Al": 5.8}}, "structure": {"cell": {"a": 5.737}, "sites": [["Ni", "8c", 0.25, 0.25, 0.25], ["Ga", "4a", 0, 0, 0], ["Al", "4b", 0.5, 0.5, 0.5]], "relaxed_in": "r²SCAN", "starting_structure": "a calculated one from the Open Quantum Materials Database"}, "ground_state": {"method": "r²SCAN", "program": "our DFT code", "energy_above_hull_meV_per_atom": 18, "magnetic_order": "none"}, "run_times": {"this_property": ["Our DFT code, r²SCAN single point with Bader charges (4 atoms, 16×16×16 k-mesh): 11 s on 4 vCPUs (AMD EPYC)."]}}